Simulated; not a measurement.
{"formula": "AuTe2S", "space_group": "P-1", "property": "phonon spectrum", "method": {"name": "harmonic phonons by finite displacements in r²SCAN+rVV10", "program": "Our DFT code for the forces and phonopy 4.13 for the interpolation, with our own scripts for the force constants and sums", "known_error": "In our tests of r²SCAN, 11 of 136 crystals with a measured structure had an imaginary mode, and in 7 crystals whose lowest mode was at 20i to 73i cm⁻¹, VASP's lay within 9 cm⁻¹ of it."}, "notes": ["The electrons are smeared by 0.15 eV, which weakens any anomaly that comes from the Fermi surface.", "The zone's boundary is listed only where a wave doubles the cell.", "The k-points can move a metal's low modes far: in our tests a denser mesh raised one by half in one metal, and made a large imaginary one real in another.", "A negative frequency is an imaginary one.", "Wavevectors q are in the reciprocal axes of the conventional cell.", "The values leave out spin–orbit coupling."], "caution": "Some of these results are doubtful; see the notes after them.", "structure": {"cell": {"a": 4.105, "b": 6.654, "c": 8.613, "alpha": 106.85, "beta": 95.83, "gamma": 105.03}, "sites": [["Au", "2i", 0.1124, 0.2566, 0.0733], ["Te", "2i", 0.2982, 0.6941, 0.7063], ["Te", "2i", 0.516, 0.2215, 0.85], ["S", "2i", 0.1836, 0.2847, 0.6143]], "relaxed_in": "r²SCAN+rVV10", "starting_structure": "a calculated one from the Alexandria database"}, "values": {"has_imaginary_modes": null, "highest_frequency_cm-1": 258, "optical_frequencies_at_gamma_cm-1": [32, 42, 50, 65, 66, 82, 86, 98, 112, 114, 123, 127, 130, 136, 143, 170, 173, 204, 207, 237, 237], "frequencies_at_zone_boundary_cm-1": {"q = (0, 0, 1/2)": [-3, 22, 25, 26, 39, 55, 58, 66, 76, 86, 97, 109, 114, 121, 127, 131, 139, 140, 166, 172, 188, 215, 227, 236], "q = (0, 1/2, 0)": [16, 23, 28, 34, 45, 46, 58, 77, 89, 93, 94, 108, 110, 121, 126, 129, 137, 141, 168, 169, 189, 204, 248, 258], "q = (0, 1/2, 1/2)": [29, 30, 32, 36, 47, 54, 61, 79, 81, 87, 96, 105, 111, 115, 128, 130, 137, 140, 162, 169, 187, 200, 247, 252], "q = (1/2, 0, 1/2)": [30, 34, 50, 51, 60, 63, 70, 72, 81, 84, 101, 102, 119, 122, 134, 141, 143, 146, 173, 173, 186, 206, 234, 234], "q = (1/2, 0, 0)": [36, 42, 50, 54, 60, 61, 66, 79, 83, 86, 103, 107, 117, 122, 136, 140, 144, 146, 174, 175, 196, 219, 234, 234], "q = (1/2, 1/2, 1/2)": [43, 44, 48, 51, 59, 60, 70, 76, 83, 90, 101, 101, 117, 120, 128, 142, 142, 143, 159, 172, 181, 198, 248, 253], "q = (1/2, 1/2, 0)": [43, 48, 48, 57, 60, 68, 70, 73, 84, 92, 104, 104, 114, 122, 134, 138, 139, 147, 173, 175, 189, 208, 240, 258]}, "dispersion_cm-1": {"(ζ, 0, 0)": {"ζ = 0": [0, 0, 0, 32, 42, 50, 65, 66, 82, 85, 98, 112, 114, 123, 127, 130, 136, 143, 170, 173, 204, 207, 237, 237], "ζ = 1/8*": [9, 12, 27, 36, 45, 50, 62, 69, 85, 88, 100, 112, 116, 121, 129, 131, 133, 145, 171, 173, 201, 211, 236, 237], "ζ = 1/4*": [21, 27, 39, 46, 55, 57, 58, 70, 87, 94, 102, 109, 116, 126, 127, 132, 136, 146, 172, 174, 199, 215, 234, 236], "ζ = 3/8*": [31, 40, 45, 52, 57, 61, 64, 73, 86, 94, 99, 109, 117, 122, 133, 137, 141, 147, 174, 175, 197, 218, 234, 235], "ζ = 1/2": [36, 42, 50, 54, 60, 61, 66, 79, 83, 86, 103, 107, 117, 122, 136, 140, 144, 146, 174, 175, 196, 219, 234, 234]}, "(0, ζ, 0)": {"ζ = 0": [0, 0, 0, 32, 42, 50, 65, 66, 82, 85, 98, 112, 114, 123, 127, 130, 136, 143, 170, 173, 204, 207, 237, 237], "ζ = 1/8*": [4, 5, 14, 35, 42, 48, 65, 69, 79, 87, 98, 111, 115, 123, 127, 129, 137, 143, 170, 173, 200, 208, 237, 241], "ζ = 1/4*": [9, 12, 26, 35, 41, 48, 63, 75, 80, 90, 96, 108, 116, 123, 127, 128, 137, 142, 169, 171, 194, 208, 241, 248], "ζ = 3/8*": [14, 20, 31, 33, 41, 48, 60, 76, 87, 92, 95, 106, 114, 121, 127, 128, 137, 141, 168, 170, 190, 206, 246, 255], "ζ = 1/2": [16, 23, 28, 34, 45, 46, 58, 77, 89, 93, 94, 108, 110, 121, 126, 129, 137, 141, 168, 169, 189, 204, 248, 258]}, "(0, 0, ζ)": {"ζ = 0": [0, 0, 0, 32, 42, 50, 65, 66, 82, 85, 98, 112, 114, 123, 127, 130, 136, 143, 170, 173, 204, 207, 237, 237], "ζ = 1/8*": [3, 7, 9, 31, 42, 51, 64, 66, 83, 84, 98, 111, 115, 123, 128, 130, 136, 143, 169, 173, 200, 210, 234, 238], "ζ = 1/4*": [5, 14, 17, 30, 41, 52, 62, 66, 81, 84, 98, 109, 115, 122, 128, 130, 137, 141, 168, 173, 194, 213, 230, 238], "ζ = 3/8*": [3, 20, 22, 28, 40, 54, 60, 66, 77, 85, 97, 109, 114, 121, 128, 131, 138, 140, 167, 172, 189, 214, 228, 237], "ζ = 1/2": [-3, 22, 25, 26, 39, 55, 58, 66, 76, 86, 97, 109, 114, 121, 127, 131, 139, 140, 166, 172, 188, 215, 227, 236]}}, "density_of_states": {"bin_width_cm-1": 20, "percent_of_modes": [2, 8, 13, 10, 10, 11, 15, 5, 8, 4, 4, 4, 5], "percent_imaginary": 0.8}, "mean_frequency_cm-1": null, "zero_point_energy_meV_per_atom": null, "vibrational_entropy_J_per_K_mol_atoms": null, "isochoric_heat_capacity_J_per_K_mol_atoms": null}, "ground_state": {"method": "r²SCAN+rVV10", "program": "our DFT code", "energy_above_hull_meV_per_atom": 121, "magnetic_order": "none"}, "notes_on_the_results": {"notes": ["The force constants are from frozen waves at 8 distinct wavevectors, on a superlattice that is at least 8 Å across. The softest waves were calculated again with more k-points. One more wave was calculated, where the interpolation was imaginary. One further wave was calculated apart, and the interpolation doesn't use it.", "It isn't settled whether any mode is imaginary. The lowest calculated mode is 3i cm⁻¹ at q = (0, 0, 1/2). That mode's stiffness is within the calculation's noise of zero. It has 58% of its kinetic energy on Te and 33% on Au, and moves the atoms mostly along b. S moves furthest.", "The sums over the modes don't count as values, since they need every mode to be real, which is in doubt. With every imaginary mode, which is 0.8% of all, taken as a real one of the same size, the sums over the zone give a mean frequency of 115 cm⁻¹, a zero-point energy of 21.5 meV per atom, and at 298 K an entropy of 44.7 and a heat capacity of 24.1 J/(K·mol of atoms). The lowest gap in the spectrum runs from 148 to 159 cm⁻¹.", "The dispersion's lines are in the reciprocal axes of the conventional cell, and run from Γ up to the wave that doubles the primitive cell. A point with * is interpolated, which is least sure for the lowest branches, and can make a real mode imaginary. On a superlattice under 10 Å across, a low mode with * can be off by half or more, as one was in our test of HfVGe. Here the interpolation may well make the lowest modes too soft."]}, "run_times": {"this_property": ["Our DFT code, r²SCAN+rVV10 single point, 160 runs: from 18 s (8 atoms, 480 k-points) to 6.7 min (40 atoms, 96 k-points) on 16 vCPUs (Intel Xeon), summing to 5.0 h.", "phonopy, phonon spectrum and thermal properties from given force constants (8 atoms): 2 s on 4 vCPUs (Intel Xeon).", "phonopy, phonon density of states from given force constants (8 atoms): 2 s on 4 vCPUs (Intel Xeon).", "phonopy, phonon dispersion from given force constants (8 atoms): 2 s on 4 vCPUs (Intel Xeon).", "Together these used 79 vCPU-hours."]}}